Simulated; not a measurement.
{"material": "Au(111) on RuSi(110) (caesium chloride structure)", "family": "metal films on silicides and a germanide", "design": {"metal": "Au(111)", "substrate": "RuSi(110)"}, "interface": "Au(111) on RuSi(110) (caesium chloride structure)", "metal_structure": "fcc", "model": "A clean film on a clean face, at 0 K. It is strained to a common cell with at least six of its atoms to a layer, and never to a smaller one or a multiple of that, even where the two lattices match, so it usually meets the face at many different sites. The work of adhesion is the work to part them, or twice the metal's surface energy if that is less. The contact angle follows from it by the Young–Dupré equation.", "method": "r²SCAN+rVV10 with PAW at 450 eV, in the DFT code. The learned potential PET-MAD searched for the face's reconstruction and the film's placing, and DFT relaxed the lowest that it found, with the ceramic's lower half held and the film's outer layers rigid. There is no dipole correction. Each material's crystal and surface energy, and an insulator's band edges, were calculated once beforehand, and aren't among this design's timed runs.", "check_against_measurements": {"summary": "No measurement of wetting was found for these crystals, so the values are unchecked. On insulating oxides and halides, the same method's changes were 0.73 J/m² off, against 0.84 for predicting none.", "properties": {}}, "work_of_adhesion_J_per_m2": 2.45, "work_to_part_J_per_m2": 2.49, "work_to_part_before_sides_relax_J_per_m2": 2.57, "work_to_part_by_PET_MAD_J_per_m2": 1.77, "given_back_as_sides_relax_J_per_m2": {"film": 0.06, "ceramic": 0.02}, "contact_angle_degrees": 0, "metal_surface_energy_J_per_m2": 1.22, "ceramic_surface_energy_mean_of_both_faces_J_per_m2": 2.08, "first_layer_above_highest_ceramic_atom_angstrom": 2.38, "first_layer_to_nearest_ceramic_atom": {"Au–Si": {"least_angstrom": 2.48, "mean_angstrom": 2.8, "film_atoms": 10, "film_atoms_near_the_least": 5, "near_means_within_angstrom": 0.35}, "Au–Ru": {"least_angstrom": 2.76, "mean_angstrom": 2.89, "film_atoms": 10, "film_atoms_near_the_least": 10, "near_means_within_angstrom": 0.35}}, "in_the_top_angstrom_of_a_cell_of_the_bare_face": "1 Si and 1 Ru", "area_angstrom2": 71.8, "film_principal_strains": [0.003, -0.0172], "angle_as_laid_between_film_shortest_in_plane_bond_and_face_shortest_repeat_degrees": 25.2, "k_mesh": [5, 2, 1], "crystals": ["RuSi is indexed in Pm-3m, with a = 2.908 Å, as DFT relaxed it. It started from the Materials Project's entry mp-381, which PET-MAD relaxed first."], "structure_relaxed_by_PET_MAD": {"cell_angstrom": [[-4.113, 2.908, 0.0], [-8.225, -11.632, 0.0], [0.0, 0.0, 26.952]], "elements": ["Si", "Si", "Si", "Si", "Si", "Si", "Ru", "Ru", "Ru", "Ru", "Ru", "Ru", "Si", "Si", "Si", "Si", "Si", "Si", "Ru", "Ru", "Ru", "Ru", "Ru", "Ru", "Si", "Si", "Si", "Si", "Si", "Si", "Ru", "Ru", "Ru", "Ru", "Ru", "Ru", "Si", "Si", "Si", "Si", "Si", "Si", "Ru", "Ru", "Ru", "Ru", "Ru", "Ru", "Au", "Au", "Au", "Au", "Au", "Au", "Au", "Au", "Au", "Au", "Au", "Au", "Au", "Au", "Au", "Au", "Au", "Au", "Au", "Au", "Au", "Au", "Au", "Au", "Au", "Au", "Au", "Au", "Au", "Au", "Au", "Au", "Au", "Au", "Au", "Au", "Au", "Au", "Au", "Au"], "positions_angstrom": [[-10.279, -7.267, 5.5], [-6.166, -4.359, 5.5], [-6.166, -7.267, 5.5], [-6.166, -1.45, 5.5], [-10.279, -10.175, 5.5], [-2.054, -1.45, 5.5], [-8.225, -8.726, 5.63], [-8.225, -2.909, 5.63], [-8.225, -5.818, 5.63], [-4.112, -2.909, 5.63], [-4.112, 2.907, 5.63], [-4.112, -0.001, 5.63], [-8.225, -7.27, 7.602], [-4.113, -4.362, 7.602], [-8.225, -4.362, 7.602], [-4.113, -1.454, 7.602], [-8.225, -10.178, 7.602], [-4.113, 1.454, 7.602], [-10.282, -8.724, 7.602], [-6.169, -5.816, 7.602], [-6.169, -8.724, 7.602], [-6.169, -2.908, 7.602], [-2.056, -0.0, 7.602], [-2.056, -2.908, 7.602], [-10.289, -7.267, 9.697], [-6.166, -4.363, 9.713], [-6.173, -7.26, 9.676], [-6.161, -1.466, 9.681], [-2.054, 1.458, 9.697], [-2.047, -1.457, 9.695], [-8.229, -8.712, 9.614], [-4.108, -5.816, 9.643], [-8.223, -5.808, 9.627], [-4.114, -2.914, 9.631], [0.004, -0.0, 9.625], [-4.106, -0.012, 9.611], [-8.274, -7.289, 11.701], [-4.156, -4.367, 11.697], [-8.164, -4.359, 11.693], [-4.058, -1.417, 11.71], [-8.227, -10.084, 11.751], [-4.098, 1.358, 11.725], [-10.297, -8.717, 11.65], [-6.181, -5.828, 11.671], [-10.29, -5.795, 11.63], [-6.143, -2.896, 11.681], [-2.028, 0.002, 11.642], [-6.153, -0.014, 11.63], [-10.27, -1.485, 14.198], [-7.408, -1.723, 14.031], [-11.86, -3.88, 14.076], [-9.021, -4.168, 14.014], [-13.527, -6.177, 14.287], [-10.647, -6.519, 14.298], [-15.214, -8.436, 14.294], [-12.333, -8.77, 13.806], [-16.873, -10.733, 14.071], [-13.984, -11.03, 14.32], [-7.483, -3.399, 16.57], [-8.706, -0.794, 16.571], [-9.073, -5.728, 16.597], [-10.332, -3.128, 16.574], [-10.76, -8.078, 16.658], [-11.975, -5.439, 16.652], [-12.413, -10.37, 16.639], [-13.61, -7.791, 16.645], [-14.074, -12.738, 16.626], [-15.325, -10.094, 16.672], [-8.789, -2.426, 19.085], [-5.91, -2.717, 19.085], [-10.434, -4.753, 19.085], [-7.555, -5.044, 19.085], [-12.079, -7.079, 19.085], [-9.2, -7.37, 19.085], [-13.724, -9.406, 19.085], [-10.846, -9.696, 19.085], [-15.37, -11.732, 19.085], [-12.491, -12.023, 19.085], [-10.16, -1.457, 21.452], [-7.281, -1.748, 21.452], [-11.805, -3.783, 21.452], [-8.926, -4.074, 21.452], [-13.45, -6.11, 21.452], [-10.571, -6.401, 21.452], [-15.095, -8.436, 21.452], [-12.216, -8.727, 21.452], [-16.74, -10.763, 21.452], [-13.862, -11.054, 21.452]]}, "structure_relaxed_by_DFT": {"cell_angstrom": [[-4.113, 2.908, 0.0], [-8.225, -11.632, 0.0], [0.0, 0.0, 26.952]], "elements": ["Si", "Si", "Si", "Si", "Si", "Si", "Ru", "Ru", "Ru", "Ru", "Ru", "Ru", "Si", "Si", "Si", "Si", "Si", "Si", "Ru", "Ru", "Ru", "Ru", "Ru", "Ru", "Si", "Si", "Si", "Si", "Si", "Si", "Ru", "Ru", "Ru", "Ru", "Ru", "Ru", "Si", "Si", "Si", "Si", "Si", "Si", "Ru", "Ru", "Ru", "Ru", "Ru", "Ru", "Au", "Au", "Au", "Au", "Au", "Au", "Au", "Au", "Au", "Au", "Au", "Au", "Au", "Au", "Au", "Au", "Au", "Au", "Au", "Au", "Au", "Au", "Au", "Au", "Au", "Au", "Au", "Au", "Au", "Au", "Au", "Au", "Au", "Au", "Au", "Au", "Au", "Au", "Au", "Au"], "positions_angstrom": [[-10.279, -7.267, 5.5], [-6.166, -4.359, 5.5], [-6.166, -7.267, 5.5], [-6.166, -1.45, 5.5], [-10.279, -10.175, 5.5], [-2.054, -1.45, 5.5], [-8.225, -8.726, 5.63], [-8.225, -2.909, 5.63], [-8.225, -5.818, 5.63], [-4.112, -2.909, 5.63], [-4.112, 2.907, 5.63], [-4.112, -0.001, 5.63], [-8.225, -7.27, 7.602], [-4.113, -4.362, 7.602], [-8.225, -4.362, 7.602], [-4.113, -1.454, 7.602], [-8.225, -10.178, 7.602], [-4.113, 1.454, 7.602], [-10.282, -8.724, 7.602], [-6.169, -5.816, 7.602], [-6.169, -8.724, 7.602], [-6.169, -2.908, 7.602], [-2.056, 0.0, 7.602], [-2.056, -2.908, 7.602], [-10.29, -7.269, 9.666], [-6.167, -4.362, 9.69], [-6.173, -7.26, 9.662], [-6.162, -1.466, 9.664], [-2.054, 1.456, 9.669], [-2.046, -1.454, 9.662], [-8.232, -8.713, 9.603], [-4.108, -5.815, 9.633], [-8.22, -5.807, 9.611], [-4.118, -2.915, 9.612], [0.002, 0.001, 9.607], [-4.102, -0.009, 9.602], [-8.26, -7.29, 11.698], [-4.145, -4.363, 11.699], [-8.183, -4.362, 11.696], [-4.074, -1.425, 11.697], [-8.23, -10.11, 11.737], [-4.1, 1.383, 11.727], [-10.295, -8.727, 11.619], [-6.184, -5.833, 11.649], [-10.29, -5.813, 11.599], [-6.144, -2.891, 11.658], [-2.035, 0.002, 11.616], [-6.156, -0.0, 11.596], [-10.264, -1.477, 14.176], [-7.407, -1.733, 14.044], [-11.857, -3.86, 14.067], [-9.006, -4.124, 14.044], [-13.526, -6.151, 14.229], [-10.626, -6.472, 14.262], [-15.212, -8.428, 14.235], [-12.321, -8.746, 13.812], [-16.876, -10.724, 14.063], [-13.997, -11.03, 14.264], [-7.487, -3.39, 16.516], [-8.705, -0.782, 16.513], [-9.068, -5.726, 16.544], [-10.332, -3.125, 16.52], [-10.768, -8.079, 16.57], [-11.988, -5.434, 16.58], [-12.414, -10.362, 16.55], [-13.602, -7.792, 16.55], [-14.074, -12.726, 16.556], [-15.335, -10.081, 16.588], [-8.797, -2.433, 18.935], [-5.919, -2.724, 18.935], [-10.442, -4.76, 18.935], [-7.564, -5.05, 18.935], [-12.088, -7.086, 18.935], [-9.209, -7.377, 18.935], [-13.733, -9.412, 18.935], [-10.854, -9.703, 18.935], [-15.378, -11.739, 18.935], [-12.499, -12.03, 18.935], [-10.168, -1.464, 21.302], [-7.29, -1.754, 21.302], [-11.814, -3.79, 21.302], [-8.935, -4.081, 21.302], [-13.458, -6.117, 21.302], [-10.58, -6.407, 21.302], [-15.104, -8.443, 21.302], [-12.225, -8.734, 21.302], [-16.749, -10.77, 21.302], [-13.87, -11.06, 21.302]]}, "work_of_adhesion_is_capped": "The calculated work to part is larger than the metal's own work of cohesion, so the work of adhesion is the latter. The work to part is the interface's, and a margin of under about 0.1 J/m² doesn't settle which would break first.", "run_times": ["search of a film's placings with PET-MAD (88 atoms): 35 s on 16 vCPUs (Intel Xeon).", "r²SCAN+rVV10 relaxation of a slab, 5 runs (40 to 88 atoms): 66 to 238 s each on 16 vCPUs (AMD EPYC, Intel Xeon)."]}